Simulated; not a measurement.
{"series": "The hops that limit the travel of guests between the sites in zinc-blende GaP, at the charge +2", "what_changes": "the guest", "about": "These values are gathered from the members' own records, and the series may have further members that aren't given here. A pair of members is compared in the methods that have both. The methods disagree on it if two put it in opposite orders, each by more than any stated margin, and it's otherwise too close to tell if one is within that margin. Signs are counted likewise. A percentage is null where the mean size is within the margin. Agreement between methods doesn't show that they're right.", "quantities": [{"quantity": "the migration volume, in Å³", "methods_and_checks": ["Plane-wave PAW DFT, from supercells' stresses, with each method on its own lattice. This kind missed its check against measurements. The main methods missed five measured migration volumes, all small, by 93% of their mean size on average. Only one was in a host with a gap, germanium, where r²SCAN has the right sign but over twice the size. No saddle's anisotropy was checked. A migration volume can depend on the supercell's size, mostly in oxides and Ge. In r²SCAN a larger supercell changed 13 of 77 migration volumes by over 10% and 0.5 Å³, with a median of 19% among those. Ten of them were among the 32 in oxides, and two among the five in Ge."], "members": [{"member": "an interstitial Be", "r²SCAN": -0.9, "HSE06": -1.0, "PBEsol": -1.5}, {"member": "an interstitial C", "r²SCAN": 4.1, "HSE06": 4.1, "PBEsol": 4.2}, {"member": "an interstitial Ca", "r²SCAN": 6.2, "HSE06": 6.4, "PBEsol": 6.0}, {"member": "an interstitial Ge", "r²SCAN": 3.8, "HSE06": 3.0, "PBEsol": 1.9}, {"member": "an interstitial Mg", "r²SCAN": 3.1, "HSE06": 2.9, "PBEsol": 2.9}, {"member": "an interstitial Mn", "r²SCAN": 3.7, "HSE06": 3.3, "PBEsol": 4.3}, {"member": "an interstitial Ru", "note": "By the search, a change of spin on the way could lower the barrier.", "r²SCAN": 11.6, "HSE06": 12.2, "DD-r²SCAN": 11.7}, {"member": "an interstitial Si", "note": "The atom that moves most is Ga.", "r²SCAN": -0.9, "HSE06": -1.7, "PBEsol": -1.0}, {"member": "an interstitial Sn", "note": "The atom that moves most is Ga. In its lowest form the added Sn has taken a site of Ga, and the atom between the sites is the Ga that it ousted.", "r²SCAN": -0.5, "HSE06": -0.7, "PBEsol": -1.6}, {"member": "an interstitial Ta", "note": "By the search, a change of spin on the way could lower the barrier.", "r²SCAN": 13.8, "HSE06": 14.0, "PBEsol": 14.6}, {"member": "an interstitial Zn", "r²SCAN": -0.6, "HSE06": 0.0, "PBEsol": 0.3}, {"member": "an interstitial vanadium", "r²SCAN": 9.0, "HSE06": 9.1, "PBEsol": 10.5}], "agreement": {"margin": 0.7, "all methods": {"on_each_member's_sign": {"agree": 10, "disagree": 0, "too_close_to_tell": 2}, "on_each_pair's_order": {"agree": 55, "disagree": 0, "too_close_to_tell": 11}}, "HSE06 against r²SCAN": {"on_each_member's_sign": {"agree": 10, "disagree": 0, "too_close_to_tell": 2}, "on_each_pair's_order": {"agree": 55, "disagree": 0, "too_close_to_tell": 11}, "mean_difference": -0.0667, "mean_absolute_difference_as_percent_of_the_mean_size": 7.2, "mean_absolute_difference_in_changes_between_members_as_percent_of_their_mean_size": 9.3}, "PBEsol against r²SCAN": {"on_each_member's_sign": {"agree": 9, "disagree": 0, "too_close_to_tell": 2}, "on_each_pair's_order": {"agree": 44, "disagree": 0, "too_close_to_tell": 11}, "mean_difference": -0.0182, "mean_absolute_difference_as_percent_of_the_mean_size": 17.2, "mean_absolute_difference_in_changes_between_members_as_percent_of_their_mean_size": 21.7}}}]}